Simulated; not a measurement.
{"formula": "HfRh2Al5", "space_group": "I4/mmm", "property": "plasma frequency and Fermi velocity", "method": {"name": "r²SCAN", "program": "The DFT code and BoltzTraP2 26.3.1", "known_error": "In our tests on 28 metals, its plasma frequencies missed the measured ones by 13% in the median and were mostly too high, most of all in the magnets Fe and FeSn, at 1.7 and 2.6 times the measured."}, "notes": ["BoltzTraP2 interpolated the bands from 387 irreducible k-points. The sums over the Fermi surface are at 300 K, without spin–orbit coupling. The plasma frequency is Drude's, unscreened. All electrons are taken to have one mean free path λ, which isn't calculated. Correlations that make electrons heavier are left out."], "values": {"plasma_frequency_eV": 3.59, "rms_fermi_velocity_1e5_m_per_s": 3.83, "resistivity_times_mean_free_path_1e-16_ohm_m2": 16.7, "lowest_plasma_frequency_eV": 2.64, "highest_plasma_frequency_eV": 3.98, "resistivity_times_mean_free_path_along_best_axis_1e-16_ohm_m2": 14.0, "resistivity_times_mean_free_path_along_worst_axis_1e-16_ohm_m2": 27.7}, "structure": {"cell": {"a": 4.06, "c": 14.858}, "sites": [["Hf", "2a", 0, 0, 0], ["Rh", "4e", 0, 0, 0.2385], ["Al", "2b", 0, 0, 0.5], ["Al", "8g", 0, 0.5, 0.1441]], "relaxed_in": "r²SCAN", "starting_structure": "a calculated one from the Alexandria database"}, "ground_state": {"method": "r²SCAN", "program": "dft", "energy_above_hull_meV_per_atom": 69, "magnetic_order": "none"}, "notes_on_the_results": {"notes": ["The plasma frequency is 3.98 eV in the ab plane and 2.64 along c, with a root mean square of 3.59. On their own k-mesh, these sums have 0.51 states per eV and atom at the Fermi level.", "The resistivity times λ is 14.0 × 10⁻¹⁶ Ω m² in the ab plane and 27.7 along c, with a harmonic mean of 16.7."]}, "run_times": {"this_property": ["r²SCAN single point with band energies, 2 runs (8 atoms, 400 k-points): 8 s (bands at 65 k-points) and 13 s (bands at 161 k-points) on 4 vCPUs (AMD EPYC).", "r²SCAN single point with band energies, 3 runs (8 atoms, 400 k-points): from 8 s to 8 s (both of those: bands at 320 k-points) on 16 vCPUs (AMD EPYC), summing to 24 s.", "BoltzTraP2, band interpolation and Boltzmann transport, 3 runs (8 atoms, 5 bands): from 5 s (65 irreducible k-points) to 6 s (387 irreducible k-points) on 4 vCPUs (AMD EPYC), summing to 17 s.", "Together these used 8.9 vCPU-minutes."]}}